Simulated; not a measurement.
{"formula": "C13H12N4O3S", "space_group": "P2_1/m", "property": "relaxed structure and formation energy", "method": {"name": "r²SCAN+rVV10", "program": "dft", "known_error": "On molecular and organic crystals with hydrogen in our tests, none with a Hubbard U, it put 14 formation energies 0.1 eV per atom below their measured enthalpies, and made volumes 5% too small, on average. Its competing phases and elements may have used any of our builds. Put on one zero, their energies agreed within 0.13 meV per atom in nine of ten, but about one magnetic run in fifty ended in another state."}, "notes": ["The hull is built from a list of measured and predicted phases of these elements, in the same method. Most of those were relaxed by a learned potential and then loosely by DFT, which in a few left the potential's cell as it was.", "The formation energy leaves out zero-point energy, which matters with so much hydrogen.", "The cohesive energy is relative to free atoms, and not to free molecules.", "An organic compound can lie far above the hull and still keep, since its bonds change only over high barriers.", "The groups are judged by their atoms' distances, and leave out bonds to metals.", "A label such as C1 counts that element's sites, in the structure's order.", "The formation energy is relative to graphite, H₂ molecules, O₂ molecules, N₂ molecules and orthorhombic S₈.", "Our list of phases has no other structure of this formula, so none was compared."], "caution": "Some of these results are doubtful; see the notes after them.", "values": {"formation_energy_eV_per_atom": -0.201, "energy_above_hull_meV_per_atom": 214, "cohesive_energy_eV_per_atom": 5.02, "band_gap_eV": 1.85, "gap_is_direct": false, "least_direct_gap_eV": 1.87, "density_g_per_cm3": 1.57, "volume_Å3_per_atom": 9.75, "magnetic_order": "none", "covalent_groups_of_non_metals_per_formula_unit": {"C13H12N4O3S": 1}, "dimensions_of_bonding": 0, "is_polar": false, "nearest_neighbours_Å": {"C–H": 1.08, "C–O": 1.22, "C–N": 1.34, "C–C": 1.38, "C–S": 1.72}, "neighbours": {"C1 and C3": "2 N at 1.34 to 1.36 Å and 1 C at 1.38 to 1.43 Å", "C2": "1 O at 1.23 Å and 2 N at 1.37 and 1.39 Å", "C4 and C6": "2 C at 1.39 to 1.45 Å (127 to 132° apart) and 1 S at 1.72 to 1.73 Å", "C5 and C13": "1 H at 1.08 Å and 2 C at 1.39 to 1.40 Å (C–C–C 112 to 113°)", "C7, C9 and C10": "3 H at 1.08 to 1.09 Å and 1 N at 1.45 to 1.46 Å", "C8": "1 H at 1.11 Å, 1 O at 1.22 Å and 1 C at 1.45 Å (O–C–C 125°)", "C11": "1 O at 1.22 Å, 1 N at 1.42 Å and 1 C at 1.42 Å", "C12": "1 N at 1.38 Å and 2 C at 1.38 and 1.42 Å", "H1, H2, H3, H4, H5, H6, H7, H8 and H9": "1 C at 1.08 to 1.11 Å", "O1, O2 and O3": "1 C at 1.22 to 1.23 Å", "N1, N3 and N4": "3 C at 1.36 to 1.46 Å", "N2": "2 C at 1.34 and 1.35 Å (104° apart)", "S": "2 C at 1.72 and 1.73 Å (91° apart)"}, "lowest_mixture_of_other_formulas": [{"formula": "NH4CH2O2N", "space_group": "Ibam", "share_of_atoms": 0.5, "formation_energy_eV_per_atom": -0.731, "structure_is_from": "the Materials Project"}, {"formula": "C", "share_of_atoms": 0.343}, {"formula": "(NH4)2S5", "space_group": "P2_1/c", "share_of_atoms": 0.076, "formation_energy_eV_per_atom": -0.3, "structure_is_from": "the Materials Project"}, {"formula": "(NH4)2S", "space_group": "Fm-3m", "share_of_atoms": 0.056, "formation_energy_eV_per_atom": -0.377, "structure_is_from": "OQMD"}, {"formula": "C3H6N6", "space_group": "P2_1/c", "share_of_atoms": 0.025, "formation_energy_eV_per_atom": -0.23}], "energy_above_that_mixture_meV_per_atom": 214}, "structure": {"cell": {"a": 8.134, "b": 6.435, "c": 12.414, "beta": 98.02}, "sites": [["C", "2e", 0.0187, 0.25, 0.0122], ["C", "2e", 0.0243, 0.25, 0.3714], ["C", "2e", 0.0566, 0.25, 0.1849], ["C", "2e", 0.0604, 0.25, 0.9037], ["C", "2e", 0.0607, 0.25, 0.7171], ["C", "2e", 0.2298, 0.25, 0.7536], ["C", "2e", 0.3044, 0.25, 0.3233], ["C", "2e", 0.3635, 0.25, 0.6878], ["C", "2e", 0.7042, 0.25, 0.9721], ["C", "2e", 0.7537, 0.25, 0.4277], ["C", "2e", 0.7714, 0.25, 0.2306], ["C", "2e", 0.8864, 0.25, 0.1542], ["C", "2e", 0.9638, 0.25, 0.8021], ["H", "2e", 0.0128, 0.25, 0.6311], ["H", "2e", 0.3205, 0.25, 0.5992], ["H", "2e", 0.3635, 0.25, 0.2502], ["H", "2e", 0.6083, 0.25, 0.0248], ["H", "2e", 0.6245, 0.25, 0.3912], ["H", "2e", 0.8294, 0.25, 0.7893], ["H", "4f", 0.2181, 0.6117, 0.5222], ["H", "4f", 0.3072, 0.6112, 0.0789], ["H", "4f", 0.3416, 0.1114, 0.3712], ["O", "2e", 0.0832, 0.25, 0.468], ["O", "2e", 0.5112, 0.25, 0.7242], ["O", "2e", 0.6196, 0.25, 0.2109], ["N", "2e", 0.1253, 0.25, 0.2915], ["N", "2e", 0.1389, 0.25, 0.0987], ["N", "2e", 0.854, 0.25, 0.339], ["N", "2e", 0.8638, 0.25, 0.042], ["S", "2e", 0.2701, 0.25, 0.8933]], "relaxed_in": "r²SCAN+rVV10", "before_relaxation": {"source": "a measured one from the Crystallography Open Database", "space_group": "P2_1/m", "cell": {"a": 8.211, "b": 6.725, "c": 12.488, "beta": 96.47}, "sites": [["C", "2e", 0.0132, 0.25, 0.0139], ["C", "2e", 0.0203, 0.25, 0.3702], ["C", "2e", 0.0492, 0.25, 0.1835], ["C", "2e", 0.0569, 0.25, 0.9038], ["C", "2e", 0.0633, 0.25, 0.7194], ["C", "2e", 0.2261, 0.25, 0.7536], ["C", "2e", 0.2973, 0.25, 0.3139], ["C", "2e", 0.3618, 0.25, 0.687], ["C", "2e", 0.7027, 0.25, 0.9785], ["C", "2e", 0.7517, 0.25, 0.4309], ["C", "2e", 0.7706, 0.25, 0.2357], ["C", "2e", 0.8838, 0.25, 0.1567], ["C", "2e", 0.9638, 0.25, 0.8054], ["H", "2e", 0.0212, 0.25, 0.6471], ["H", "2e", 0.3354, 0.25, 0.6126], ["H", "2e", 0.367, 0.25, 0.264], ["H", "2e", 0.618, 0.25, 0.016], ["H", "2e", 0.656, 0.25, 0.405], ["H", "2e", 0.8498, 0.25, 0.7961], ["H", "4f", 0.221, 0.618, 0.526], ["H", "4f", 0.304, 0.639, 0.069], ["H", "4f", 0.3245, 0.1355, 0.3583], ["O", "2e", 0.0775, 0.25, 0.4647], ["O", "2e", 0.5051, 0.25, 0.7213], ["O", "2e", 0.6216, 0.25, 0.2195], ["N", "2e", 0.1188, 0.25, 0.2885], ["N", "2e", 0.132, 0.25, 0.0966], ["N", "2e", 0.8521, 0.25, 0.3408], ["N", "2e", 0.8611, 0.25, 0.045], ["S", "2e", 0.2635, 0.25, 0.8917]]}}, "measured": ["Measured at 297 K: a = 8.211 Å, b = 6.725 Å, c = 12.488 Å and β = 96.47° (Journal of the American Chemical Society, 2010; COD 4101884). The relaxed volume is 6.1% smaller. In the measured cell, the relaxed fractional coordinates put every atom but H within 0.13 Å of its measured place, and every H within 0.30 Å. A measured place of H is often rough, above all where it was found with X-rays, which hardly see H and put it too near the atom that it is bonded to."], "notes_on_the_results": {"notes": ["DFT reaches this structure both by itself and after a learned potential has taken the relaxation's first steps. No distortion of lower symmetry was looked for, except any that an order of spins or orbitals brings, so the crystal may be unstable against one.", "Its volume ends 6% smaller than in the measured structure from which it began. The calculation leaves out thermal and zero-point expansion.", "The strongest bonds, judged by their lengths, form separate C₁₃H₁₂O₃N₄S groups, and the shortest contact between those is H–O at 2.18 Å. Between atoms other than H it is C–O at 3.08 Å.", "No moments survive from a start with parallel spins.", "The band gap is indirect, from the zone-boundary point k = (0.5, 0, 0) to a point near k = (0.5, 0.25, −0.5). The least direct gap lies at the zone-boundary point k = (0.5, 0, 0). Here k is in the reciprocal axes of the conventional cell.", "In our tests on crystals of molecules, so narrow a gap in r²SCAN+rVV10 was typically 25 to 40% narrower than HSE06's, which may itself be too narrow."]}, "run_times": {"relaxation_and_ground_state": ["The learned potential PET-MAD, first guess at the structure, which DFT may not use (66 atoms): 66 s on 4 vCPUs (AMD EPYC).", "r²SCAN+rVV10 single point, 2 runs (66 atoms, 18 k-points, spin-polarised): 19 s each on 16 vCPUs (Intel Xeon).", "r²SCAN+rVV10 relaxation, 5 runs (66 atoms): from 15 s (12 k-points, 5 steps) to 54 s (18 k-points, 12 steps) on 16 vCPUs (Intel Xeon), summing to 2.4 min.", "r²SCAN+rVV10 single point with band energies, 2 runs (66 atoms, 18 k-points): 12 s (bands at 37 k-points) and 13 s (bands at 45 k-points) on 16 vCPUs (AMD EPYC).", "Together these used 59 vCPU-minutes."]}}